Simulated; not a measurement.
{"film": "amorphous InGaZnO₄ of low density (5.24 g/cm³)", "defect": "a proton", "series": "Protons in whole cells of amorphous In–Ga–Zn oxides, from film to film", "method": "Plane-wave PAW DFT in our DFT code, at the one k-point (¼, ¼, ¼) and at the film's own fixed lattice. r²SCAN found the structures, with the middle of a smooth cutoff at 330 eV in the searches and then at 540 eV. HSE06, DD-PBE0 and HISS are single points at those structures, at 510 eV. DD-PBE0 has 1/ε∞ = 0.307 of exact exchange, by the film's calculated ε∞, and HISS is a double range-separated hybrid. An even number of electrons was relaxed without spin, and then tested for a lower magnetic state in r²SCAN, but not in the hybrids. \"HSE06, relaxed\" has each structure converged again in HSE06. The search alone was at the k-point (½, ½, ½). A site is named by the metals about its O in the perfect film. The proton was relaxed from three starts on every O, and from more on the lower ones, with no anneal of the film. The hydride was relaxed in holes throughout the cell, and again about the lowest. A minimum or a hop wasn't kept if its atoms that move over 0.5 Å are 20 or more, and form a chain across the cell, and so join their own images. A glass can relax for good when it's disturbed. So at low or limiting minima the defect was undone and the film relaxed, and any gain of over 0.05 eV was added back there, and at each minimum that is nearer to that film than to the first. That test can miss a gain, so a low site may still owe some of its depth to one. It can also find a gain that a form hadn't taken, which puts that form too high. At −1, H was also searched throughout the cell as a hydroxyl beside two electrons that metals trap, mostly by drawing two metals together as the O between them made way. That search was at (¼, ¼, ¼), and passed over any form whose undoing left the glass itself lower. Each such form has its own correction for images. It had no hops, so how fast it arises is unknown. The table's energies are r²SCAN single points at 540 eV on the search's structures. An O's lowest minimum may also be one that the search for hops came upon, and the low sites were searched hardest. The cell's lowest were relaxed again at 540 eV. A linear fit of ours, of the hybrids' energies to interatomic distances, then picked any further minima of charge +1 that a hybrid might put under the lowest, and up to three of those were converged too. One was passed over if it lay in another relaxed film, or if its own or a neighbour's undoing showed a gain in r²SCAN, or by that fit one of over half its depth in a hybrid. No value is the fit's. A formation energy has the Fermi level at the same method's conduction edge, with the atoms at rest, counts O from ½O₂ and H from ½H₂, and has Kumagai and Oba's correction for a charge's images, as the mean over the cell's converged structures at that charge. The level is the Fermi level at which the lowest forms that were found at the two charges tie, wherever they lie in the cell. It's counted from that edge, so one in the gap is negative. Lengths, charges and harmonic wavenumbers are r²SCAN's. In, Ga and Zn count as bonded to O within 2.65, 2.35 and 2.5 Å, and to H within 2.45, 2.2 and 2.25. A bond to O is broken or made if it passes that by 0.15 Å on both sides.", "film's_making": "The film is modelled by 8 cubic, periodic and stoichiometric cells of 168 atoms, with no surface and no hydrogen of their own. A learned potential cooled each from a melt, at 10 K/ps from 1,900 to 700 K, in a swollen box that it then released, which left it less dense, with wider voids. r²SCAN relaxed the cells to zero pressure, though a cube keeps a shear stress of about 1 GPa, and aged them: it put a vacancy (neutral, and +2) or a proton at each O, or a hydride beside each metal atom, relaxed, undid that and relaxed again, and kept any form that was over 0.04 eV lower with no O–O or metal–metal bond. A wider search can still find lower ones. A sputtered or ALD film isn't made so, and its structure may differ.", "known_errors": "In six cells of different compositions, r²SCAN's search for the proton went on with more starts at every O and about 70% more hops, which lowered the lowest site in one, by 0.06 eV. An anneal by a learned potential, of 32 ps at up to 900 K, then led to a deeper site in two, by 0.12 and 0.18 eV (9 and 15% of the long-range barrier), or in all six, by up to 0.5, if changes that span the cell count. None of those cells was of lowered density. Some of a site's depth in a hybrid may be a gain of the film's that r²SCAN lacks. The remaining tests were of defects at single sites in such films. Forms in five compositions were relaxed again in cells eight times as large, in r²SCAN at the lower cutoff and with no new search. Some bare vacancies then gave their electrons to the band, and fell by 0.4 to 1.5 eV (30% of r²SCAN's gap or more), so the small cell can hold forms that a film wouldn't. They were all three neutral ones whose filled level lay within 0.3 eV of the conduction edge, three of 13 from there to 0.7, and seven of nine at +1 within 0.6, but none of 13 deeper forms. With electrons kept at the defect, 39 levels moved by 0.05 eV (root mean square; 4% of that gap), and 81 formation energies by 0.06, but 20 others, in which more than five atoms move over 0.5 Å, by 0.18 (15%). At the same structures, 16 r²SCAN levels differed in VASP by 0.04 eV, and 40 formation energies by 0.07 (root mean squares; 3 and 5% of the gap). From each method's conduction edge, 29 levels lay on average 0.57 eV higher in r²SCAN than in the RPA with G₀W₀'s edge, and 0.40 higher in HSE06 (19 and 14% of G₀W₀'s gap). DD-PBE0's and HISS's differed from the RPA's by 2 and 5% of it (root mean squares), though their gaps are 17% wider. Those tests were made before the hydroxyl was searched at −1. With about twice the starts its energy stayed within 0.05 eV at 17 of 24 sites, fell at six, by up to 0.3 eV (about 25% of r²SCAN's gap), and rose at one, by 0.4. A site then also starts from the whole cell's other minima, which lowered about one in eight, by a median of 0.3 eV and up to 1.2. Others may be missed by as much. In cells eight times as large, 20 forms with two electrons trapped beside one H were relaxed again too. Five of the nine whose filled level lay over r²SCAN's conduction edge or within 0.3 eV of it gave them to the band, but none of 11 deeper ones. With their electrons kept, their levels moved by 0.05 eV (root mean square; 3% of r²SCAN's gap). With the hydroxyl, 13 r²SCAN levels differed in VASP by 0.02 eV (2% of the gap), and 11 lay on average 0.57 eV over the RPA's, HSE06's 0.36 over, DD-PBE0's 0.04 under and HISS's 0.06 over (19, 12, 1 and 2% of G₀W₀'s gap). The correction for images puts its whole charge at the H, which by a model of two point charges lowers its level by about 0.02 eV.", "lab_check": "We found no measured thermodynamic level or formation energy of this defect in an amorphous film, so those and their trends with composition are unchecked. r²SCAN and HSE06 make H a shallow donor in crystalline ZnO, In₂O₃ and β-Ga₂O₃, as H or muonium is observed to be, while DD-PBE0 and HISS put its (+1/−1) level 0.3 eV under β-Ga₂O₃'s conduction edge. In dense amorphous InGaZnO₄ each method makes the lowest H⁺ stabler than the lowest H⁻ up to the conduction edge, in all eight cells, and in HSE06 no neutral atom was stable at any of 58 sites, as measured carriers and muons imply. A hydroxyl beside two trapped electrons, which was searched after that check, is stabler than the cell's lowest H⁺ at the edge in one of them in DD-PBE0 and HISS, and in none in r²SCAN or HSE06. With no bar set, H⁻'s filled level there (at the 50 or so sites where it stood out from the valence band) was on average 27% shallower in HSE06 than a measured state that grows with H but may be OH's, and 3 to 6% deeper in HISS and DD-PBE0. Five of hydrogen's harmonic wavenumbers in crystalline ZnO and In₂O₃ were 5.3% from measured ones in r²SCAN (root mean square, with the stretches' anharmonicity taken out), which just misses our bar of 5%. HSE06's gap of amorphous InGaZnO₄ is 21% under measured ones, and DD-PBE0's and HISS's are 8 to 9% over.", "cell": {"name": "cell 5", "atoms": "In24 Ga24 Zn24 O96", "side_Å": 13.19, "film's_density_g/cm³": 5.24, "defects_per_cm³": "4e+20"}, "table_in_r²SCAN": {"columns": "the O and its metals; and at its lowest minimum, H's distances to that O and to the next in Å, the furthest move of an atom of the film in Å, and the energy. Energies are in eV, over the table's lowest.", "rows": ["72 InGaZn 1.019 1.61 0.6 0.99", "73 In3 0.986 1.96 0.5 0.17", "74 InGa2 0.976 2.71 0.4 1.31", "76 In2Ga 0.977 2.40 0.2 1.23", "77 Ga2Zn 0.978 2.08 2.5 0.67", "78 InGaZn 1.023 1.61 0.6 0.84", "79 In2Ga 0.966 2.72 0.5 0.51", "80 InGaZn 0.971 2.35 1.2 0.61", "81 In2GaZn 0.986 1.90 0.6 1.38", "82 InGaZn 0.981 2.00 1.4 0.46", "83 InGaZn 0.974 2.23 0.5 0.90", "84 In2Zn2 0.989 1.66 1.3 0.78", "85 InGaZn 0.970 2.51 0.8 0.78", "86 InGaZn 0.979 2.06 0.5 0.21", "87 InGaZn 0.969 2.59 0.3 0.59", "88 In2Zn2 0.967 2.63 1.3 0.19", "89 InGaZn 1.051 1.51 0.5 0.75", "90 Ga2Zn 1.035 1.64 0.4 0.93", "91 InGaZn 0.995 1.71 0.2 0.40", "92 InGaZn2 0.987 1.90 0.4 1.08", "93 GaZn2 0.982 2.00 0.3 0.49", "94 In2Zn2 0.972 2.49 0.7 0.65", "95 In3Zn 0.984 1.86 1.1 0.22", "96 In2GaZn 0.987 2.01 1.4 0.91", "97 InGaZn 1.012 1.61 1.0 0.55", "98 InGaZn 1.020 1.58 0.4 0.20", "99 GaZn3 0.977 2.03 1.3 0.99", "100 InGaZn 0.975 2.71 0.2 1.05", "101 InGa2 1.026 1.60 0.3 0.71", "102 InGa2 0.978 2.29 0.3 0.75", "103 In3 0.986 1.91 0.3 0.27", "104 InGa2 0.980 2.23 0.4 1.40", "105 In2GaZn 0.973 2.29 1.5 0.83", "106 GaZn2 0.983 1.66 1.1 0.49", "107 In3Zn 0.971 2.25 0.9 1.00", "108 In3Ga 0.983 1.89 0.6 0.48", "109 Ga2Zn 0.997 1.88 0.4 0.71", "110 Zn4 0.976 2.04 0.6 0.79", "111 InGa2 0.996 1.67 0.5 1.12", "112 InGaZn 0.981 1.97 2.1 0.14", "113 In2Ga 1.008 1.81 0.5 0.96", "114 InGaZn 0.968 2.56 1.6 0.14", "115 In2Zn2 0.985 2.06 1.9 0.31", "116 In3 0.987 1.82 0.3 0.85", "117 GaZn2 0.967 2.38 0.8 0.17", "118 In2Zn2 0.970 2.10 0.7 1.10", "119 InZn3 0.971 2.70 0.8 0.31", "120 InGaZn2 0.984 2.05 1.5 0.25", "121 In2Zn 0.971 2.28 0.2 0.17", "123 InGa2 0.977 1.92 1.1 0.17", "124 InGaZn 0.974 2.62 0.3 1.08", "125 InGaZn 0.986 1.85 0.4 0.32", "127 InGaZn 0.987 1.90 2.0 0.43", "128 GaZn2 0.981 2.18 0.5 0.95", "130 InGa2 0.972 2.54 0.6 1.08", "131 In3Ga 0.969 2.36 0.5 1.49", "132 Ga2Zn 0.992 1.89 1.4 0.57", "133 GaZn3 1.033 1.46 0.9 0.76", "134 Ga2Zn 0.968 2.73 0.3 0.86", "135 Zn3 0.993 1.93 0.9 0.26", "136 In2GaZn 0.977 2.16 0.4 0.64", "137 In2Ga2 1.011 1.65 0.5 1.18", "138 In2Zn2 0.991 1.74 1.2 1.02", "139 In3 0.972 2.12 0.5 0.46", "140 InGaZn 0.975 2.78 0.3 1.37", "141 Ga2Zn 0.969 2.40 2.1 0.30", "142 Ga2 1.047 1.49 0.5 0.29", "143 In2Zn2 0.981 2.04 0.5 0.70", "144 InGa2Zn 0.974 2.37 0.9 1.59", "145 In2Ga 0.967 2.82 0.2 0.64", "146 In3Ga 0.974 2.06 0.6 1.05", "147 In2Zn 0.973 2.26 0.2 0.00", "148 InGaZn 0.974 2.40 0.4 0.19", "149 InGaZn2 0.979 2.13 0.6 0.80", "150 InGaZn 0.969 2.84 0.4 0.86", "151 Ga2Zn 0.981 2.10 0.7 0.73", "152 In2Zn2 0.982 2.10 1.2 1.22", "153 InGa2 0.975 2.50 0.2 1.19", "154 In2Zn 0.968 2.59 0.3 0.25", "155 In2Ga 0.982 2.09 0.7 1.55", "156 InGa2Zn 0.977 2.61 0.8 1.62", "157 InGaZn 1.013 1.65 0.7 0.79", "158 In2GaZn 0.975 2.17 1.3 0.40", "159 InGaZn 0.969 2.25 0.5 0.13", "160 InGaZn 0.977 2.16 0.6 0.85", "161 InGaZn2 0.991 1.98 1.6 0.35", "162 In2GaZn 1.014 1.60 0.7 1.52", "163 InGa2 0.983 1.95 1.3 0.54", "164 In3Zn 1.001 1.66 1.2 0.31", "165 InGaZn 0.985 2.04 1.1 0.37", "166 GaZn2 0.993 1.65 1.5 0.70", "167 InGa2 0.996 1.74 2.2 0.50"], "mean_eV": 0.7, "standard_deviation_eV": 0.4, "mean_by_metals_eV": {"In2Zn": "0.14 at 3 sites", "In3": "0.44 at 4 sites", "In3Zn": "0.51 at 3 sites", "GaZn2": "0.56 at 5 sites", "InGaZn": "0.60 at 25 sites", "InGaZn2": "0.62 at 4 sites", "Ga2Zn": "0.68 at 7 sites", "In2Zn2": "0.75 at 8 sites", "InGa2": "0.88 at 10 sites", "In2GaZn": "0.95 at 6 sites", "In2Ga": "0.98 at 5 sites", "In3Ga": "1.01 at 3 sites"}}, "O_on_which_no_minimum_was_kept": {"In2GaZn": 2, "In2Ga": 1, "InGa2": 1}, "cell's_gap_eV": {"r²SCAN": 1.35, "HSE06": 2.49, "DD-PBE0": 3.74, "HISS": 3.38, "HSE06, relaxed": 2.54}, "lowest_at_charge_+1": [{"site": "O 147 (In2Zn)", "its_metals_in_the_perfect_film_(and_how_many_O_each_has)": "Zn at 1.90 Å (4 O), In at 2.09 Å (5 O), In at 2.09 Å (5 O)", "hydrogen_is": "a hydroxyl", "hydrogen": [{"nearest_O_Å": 0.972, "next_O_Å": 2.27, "between_those_O_Å": 3.16, "nearest_O's_metals": "Zn at 2.05 Å (4 O), In at 2.23 Å (5 O), In at 2.23 Å (5 O)", "Bader_charge_e": 0.59}], "H's_wavenumbers_cm⁻¹": [3624, 925, 797], "film's_change": {"furthest_move": "In by 0.18 Å"}, "atoms_within_3.5_Å_xyz": "H 0.00 0.00 0.00; O -0.41 -0.24 0.85; O 1.61 -0.31 -1.57; O -1.25 -0.95 -1.76; O -1.14 2.06 -0.52; Zn -1.19 1.55 1.47; In -1.76 -1.90 0.21; O 2.00 1.61 0.80; Ga 2.70 0.13 -0.09; Zn 0.73 2.61 -0.51; In 0.82 -1.64 2.06; Zn 0.60 -1.91 -2.06; In -2.58 0.69 -1.49; O 2.62 -1.32 1.06; O 0.54 -3.11 -0.51; O -1.06 -2.57 2.08; O -3.41 -0.67 0.07; O 1.05 0.01 3.32; Ga 1.63 1.60 2.64; Ga 1.56 0.88 -3.00", "formation_energy_eV": {"r²SCAN": -1.07, "HSE06": -0.88, "DD-PBE0": -0.41, "HISS": -0.6, "HSE06, relaxed": -0.85}}, {"site": "O 159 (InGaZn)", "its_metals_in_the_perfect_film_(and_how_many_O_each_has)": "Ga at 1.80 Å (4 O), In at 2.06 Å (5 O), Zn at 2.19 Å (5 O)", "hydrogen_is": "a hydroxyl", "hydrogen": [{"nearest_O_Å": 0.969, "next_O_Å": 2.25, "between_those_O_Å": 2.87, "nearest_O's_metals": "Ga at 1.88 Å (4 O), In at 2.18 Å (6 O)", "Bader_charge_e": 0.6}], "H's_wavenumbers_cm⁻¹": [3691, 964, 619], "film's_change": {"furthest_move": "O by 0.47 Å", "bonds_broken": "1 Zn–O"}, "atoms_within_3.5_Å_xyz": "H 0.00 0.00 0.00; O -0.24 -0.86 0.38; O 1.75 0.17 -1.41; Ga 1.10 -2.14 0.06; In -2.26 -1.23 -0.35; Zn 0.58 -1.04 -2.46; O -2.73 0.70 0.40; Ga 2.86 0.27 0.07; O -1.37 -1.20 -2.27; O 2.70 -1.54 0.64; O -0.82 2.31 -2.08; Zn -2.20 1.01 2.39; Zn -2.54 1.99 -1.12; O 1.02 -2.81 -1.68", "formation_energy_eV": {"r²SCAN": -0.94, "HSE06": -0.77, "DD-PBE0": -0.28, "HISS": -0.48, "HSE06, relaxed": -0.73}}], "lowest_H⁻_at_charge_−1,_from_156_starts": [{"hydrogen_is": "H on metal", "hydrogen": [{"nearest_O_Å": 2.668, "its_metals": "Zn at 1.62 Å (3 O), Zn at 1.71 Å (3 O)", "Bader_charge_e": -0.39}], "H's_wavenumbers_cm⁻¹": [1543, 1150, 607], "film's_change": {"furthest_move": "O by 1.39 Å", "move_over_0.5_Å": "2 O and 2 Zn", "bonds_broken": "2 Zn–O", "bonds_made": "1 Zn–O"}, "atoms_within_3.5_Å_xyz": "H 0.00 0.00 0.00; Zn 1.03 -0.46 1.16; Zn -1.49 -0.73 0.38; O -0.71 2.19 1.34; O -0.99 -2.62 -0.20; O 2.07 -1.91 0.30; O -2.83 0.45 -0.44; O 0.44 -1.39 2.77; O 2.16 0.71 2.35; O -2.36 -1.21 2.10; In 1.04 -3.03 -1.10; Zn 0.81 2.11 2.60", "formation_energy_eV": {"r²SCAN": 0.67, "HSE06": 0.48, "DD-PBE0": -0.02, "HISS": 0.17, "HSE06, relaxed": 0.44}}, {"hydrogen_is": "H on metal", "hydrogen": [{"nearest_O_Å": 2.86, "its_metals": "Zn at 1.55 Å (3 O)", "Bader_charge_e": -0.37}], "H's_wavenumbers_cm⁻¹": [1775, 491, 349], "film's_change": {"furthest_move": "Zn by 0.67 Å", "move_over_0.5_Å": "1 Zn"}, "atoms_within_3.5_Å_xyz": "H 0.00 0.00 0.00; Zn 0.37 -0.65 1.37; O 0.96 -2.51 0.98; O -1.16 -0.92 2.62; Zn -2.52 -1.30 1.23; O -1.76 1.72 1.89; O 1.41 1.68 -2.28; O 1.33 0.15 2.98; O 2.58 1.98 0.72; Zn -0.23 1.40 3.09; O 1.17 -1.46 -2.93", "formation_energy_eV": {"r²SCAN": 0.77, "HSE06": 0.65, "DD-PBE0": 0.15, "HISS": 0.32, "HSE06, relaxed": 0.61}}], "level_(+1/−1)_with_H⁻_alone_at_−1,_from_the_conduction_edge_eV": {"r²SCAN": 0.87, "HSE06": 0.68, "DD-PBE0": 0.2, "HISS": 0.39, "HSE06, relaxed": 0.65}, "methods_agree_on_its_sign": true, "lowest_hydroxyls_beside_two_trapped_electrons_at_charge_−1,_from_384_starts": [{"hydrogen_is": "a hydroxyl", "hydrogen": [{"nearest_O_Å": 1.011, "next_O_Å": 1.59, "between_those_O_Å": 2.58, "nearest_O's_metals": "Ga at 1.93 Å (3 O), In at 2.09 Å (5 O), In at 2.61 Å (6 O)", "Bader_charge_e": 0.64}], "trapped_electrons": {"of_the_highest_filled_level": "Ga with 3 O has 15% (and gains 0.59 e), In with 3 O has 12% (and gains 0.57 e)", "closest_of_those_metals": "Ga–In at 2.60 Å, against 2.99 in the perfect film"}, "H's_wavenumbers_cm⁻¹": [2798, 1252, 909], "film's_change": {"furthest_move": "O by 1.72 Å", "move_over_0.5_Å": "2 O", "bonds_broken": "1 In–O and 1 Ga–O", "bonds_made": "1 Zn–O"}, "atoms_within_3.5_Å_xyz": "H 0.00 0.00 0.00; O 0.01 0.67 -0.75; O 0.17 -1.34 0.85; O -1.03 1.50 1.76; Ga -1.37 0.45 -2.10; In 1.92 1.50 -0.85; In 1.34 -2.36 -0.59; O 2.67 -0.55 -0.61; In -1.68 -2.20 0.53; O -2.21 -1.04 -1.43; In -1.27 2.86 -0.09; O -2.56 1.64 -1.20; O 1.78 0.02 2.80; O 0.71 3.30 -0.63", "formation_energy_eV": {"r²SCAN": 0.22, "HSE06": -0.07, "DD-PBE0": -0.62, "HISS": -0.49, "HSE06, relaxed": -0.11}}, {"hydrogen_is": "a hydroxyl", "hydrogen": [{"nearest_O_Å": 0.969, "next_O_Å": 2.44, "between_those_O_Å": 3.16, "nearest_O's_metals": "Ga at 2.00 Å (3 O), Zn at 2.09 Å (4 O), Zn at 2.45 Å (5 O)", "Bader_charge_e": 0.58}], "trapped_electrons": {"of_the_highest_filled_level": "Ga with 3 O has 20% (and gains 0.68 e), Ga with 3 O has 15% (and gains 0.51 e)", "closest_of_those_metals": "Ga–Ga at 2.43 Å, against 2.99 in the perfect film"}, "H's_wavenumbers_cm⁻¹": [3695, 929, 479], "film's_change": {"furthest_move": "O by 3.28 Å", "move_over_0.5_Å": "5 O and 3 Ga", "bonds_broken": "3 Ga–O and 2 Zn–O", "bonds_made": "3 Ga–O and 3 Zn–O"}, "atoms_within_3.5_Å_xyz": "H 0.00 0.00 0.00; O 0.31 -0.92 -0.05; O -0.81 1.32 1.88; Ga 0.51 -1.38 -1.99; Zn 1.34 -1.22 1.74; Zn -1.53 -1.63 1.38; O -2.80 -0.44 0.40; Ga -0.71 2.82 0.82; O -1.72 2.48 -0.73; O -0.25 -1.11 2.89; Zn -2.84 0.90 -1.03; O 0.98 3.26 0.10; Zn 0.63 1.00 3.26", "formation_energy_eV": {"r²SCAN": 0.18, "HSE06": -0.07, "DD-PBE0": -0.52, "HISS": -0.23, "HSE06, relaxed": -0.1}, "notes": ["The film doesn't go back once this form is undone, but in r²SCAN stays 0.43 eV over where it began, which could hide a gain of its own."]}, {"hydrogen_is": "a hydroxyl", "hydrogen": [{"nearest_O_Å": 0.967, "next_O_Å": 2.13, "between_those_O_Å": 2.85, "nearest_O's_metals": "Zn at 1.97 Å (4 O), In at 2.17 Å (5 O), In at 2.51 Å (4 O)", "Bader_charge_e": 0.59}], "trapped_electrons": {"of_the_highest_filled_level": "In with 4 O has 27% (and gains 0.77 e), Zn with 3 O has 19% (and gains 0.34 e)", "closest_of_those_metals": "In–Zn at 2.73 Å, against 3.46 in the perfect film"}, "H's_wavenumbers_cm⁻¹": [3695, 820, 606], "film's_change": {"furthest_move": "O by 2.32 Å", "move_over_0.5_Å": "1 O", "bonds_broken": "1 Zn–O", "bonds_made": "1 Zn–O"}, "atoms_within_3.5_Å_xyz": "H 0.00 0.00 0.00; O 0.43 0.70 0.52; O -2.05 -0.59 -0.08; O 0.84 -1.88 1.15; O 0.27 -1.63 -1.69; Zn -0.49 2.40 0.16; Ga 1.64 -1.89 -0.45; Ga -1.46 -2.11 -0.99; In 0.84 -0.46 2.71; In 2.46 1.44 0.37; O 2.94 -0.59 -0.23; Ga -2.45 -0.52 1.77; O -0.43 2.52 -1.84; O -1.27 0.27 2.98; O 1.26 3.11 0.74", "formation_energy_eV": {"r²SCAN": 0.31, "HSE06": 0.06, "DD-PBE0": -0.43, "HISS": -0.19, "HSE06, relaxed": 0.03}}], "that_level_with_the_lower_of_H⁻_and_a_hydroxyl_beside_two_trapped_electrons_eV": {"r²SCAN": 0.63, "HSE06": 0.4, "DD-PBE0": -0.11, "HISS": 0.06, "HSE06, relaxed": 0.37}, "methods_agree_on_that_one's_sign": false, "notes": ["The defect was undone at 56 minima of charge +1, and the film gained under 0.05 eV at each."], "run_times": ["rough r²SCAN relaxations of a search, in our DFT code, 176 runs (168 to 169 atoms): 123 to 2,613 s each on 4 vCPUs (AMD EPYC, Intel Xeon).", "r²SCAN single points at the search's sites, with the search for lower states, in our DFT code, 4 runs (169 atoms): 73 to 108 s each on one H200.", "r²SCAN single points at the search's sites, with the search for lower states, in our DFT code (169 atoms): 12 s on one H100.", "r²SCAN relaxation and single point, in our DFT code, 11 runs (169 atoms): 12 to 19 s each on one H200.", "single points in HSE06, DD-PBE0, HISS, with the search for lower states, in our DFT code, 19 runs (168 to 169 atoms): 39 to 55 s each on one H200.", "HSE06 relaxation and single point, in our DFT code, 12 runs (168 to 169 atoms): 21 to 29 s each on one H200.", "r²SCAN relaxation and single point, in our DFT code, 6 runs (168 to 169 atoms): 210 to 618 s each on 8 vCPUs (AMD EPYC, Intel Xeon).", "rough r²SCAN relaxations of a search, in our DFT code (168 atoms): 62 s on 8 vCPUs (AMD EPYC).", "single points in r²SCAN, HSE06, DD-PBE0, HISS, with the search for lower states, in our DFT code (168 atoms): 127 s on one H200.", "single points in HSE06, with the search for lower states, in our DFT code (168 atoms): 38 s on one H200.", "the whole cell's rough r²SCAN force constants, by finite differences, in our DFT code, 16 runs (169 atoms): 119 to 241 s each on one H200.", "r²SCAN saddle search and single point, in our DFT code, 7 runs (169 atoms): 14 to 19 s each on one H200.", "HSE06 saddle search and single point, in our DFT code, 7 runs (169 atoms): 28 to 33 s each on one H200.", "the molecule H₂ in each method, in our DFT code (2 atoms): 47 s on one H200.", "r²SCAN saddle search and single point, in our DFT code, 12 runs (169 atoms): 224 to 477 s each on 8 vCPUs (AMD EPYC, Intel Xeon).", "single points in HSE06, DD-PBE0, HISS, with the search for lower states, in our DFT code, 15 runs (169 atoms): 40 to 74 s each on one H100.", "HSE06 saddle search and single point, in our DFT code, 12 runs (169 atoms): 29 to 45 s each on one H100.", "the whole cell's rough r²SCAN force constants, by finite differences, in our DFT code, 12 runs (169 atoms): 136 to 198 s each on one H100.", "r²SCAN force constants by finite differences, in our DFT code, 11 runs (169 atoms): 13 to 20 s each on one H200.", "HSE06 relaxation and single point, in our DFT code, 3 runs (169 atoms): 27 to 33 s each on one H100.", "r²SCAN force constants by finite differences, in our DFT code, 3 runs (169 atoms): 993 to 1,520 s each on 8 vCPUs (Intel Xeon)."]}